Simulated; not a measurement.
{"material": "AuIn₂ with Sn on 4 of 14 In sites", "family": "alloyed compounds of solder joints and wire bonds", "design": {"compound": "AuIn2", "pad_additive": "none", "pad_percent": 40, "solder_additive": "Sn", "solder_percent": 30}, "formula": "Au7In10Sn4", "started_from": "a measured structure of the plain compound (Wyckoff, Crystal Structures, volume 1, 1963; Crystallography Open Database 9009001)", "space_group_of_that_start": "Fm-3m", "method": "r²SCAN, at 0 K, with the cell and atoms relaxed and without spin–orbit coupling", "check_against_measurements": {"summary": "For plain compounds the change of volume passed its check against diffraction, where differences between two missed by 1.6 percentage points (root mean square, 106 crystals), or 2.1 for those of Fe and Co (19). So did an additive's effect on it in alloys without Fe or Co, missing by 0.8 in 10 series. The heat was compared with calorimetry on 52 crystals, and on 11 additions, whose effects it missed by 3.7 kJ for each mole of atoms, against a bar of 2.5, and the energy above rivals is unchecked.", "properties": {"change of volume": {"bar": "missed, with an error in an additive's effect of 1.01 percentage points in alloys with Fe or Co, the only ones that missed, against a bar of 1 and 1.7 for predicting no change", "least_change_taken_as_resolved": "2.2 percentage points"}, "heat of reaction": {"bar": "missed, with an error in a change of 11 kJ for each mole of atoms, against a bar of 8 and 27 for predicting no change", "least_change_taken_as_resolved": "11.1 kJ/mol of atoms"}}}, "warnings": "The compound is in the lowest of the ordered structures that were tried, which isn't always the one that is known, and it may form only when hot or under pressure. Most measured compounds of Cu, Ni, Fe and Co give out more heat than is calculated, so a positive heat needn't mean that one doesn't form. The rivals are the elements and a list of binary compounds, calculated in the same way, with no solid solutions or ternary compounds. Phonons aren't tested.", "volume_change_on_forming_from_the_solid_elements_percent": 2.02, "heat_of_formation_kJ_per_mole_of_atoms": -25.95, "energy_above_its_rivals_kJ_per_mole_of_atoms": 0.28, "rivals_lowest_mixture_by_shares_of_the_atoms": {"AuIn2": 0.714, "AuSn2": 0.286}, "largest_move_of_an_atom_on_relaxing_angstrom": 0.05, "largest_strain_of_the_cells_shape_percent": 0.1, "passes_the_test_of_stability": true, "test_of_stability": "On relaxing, no atom moves by over 0.6 Å and the cell's shape strains by at most 12%. The crystal also lies at most 5 kJ for each mole of atoms above its rivals, or, if the compound without additives already lies above its own rivals, at most 5 kJ more than that.", "volume_cubic_angstrom_per_atom": 24.084, "density_g_per_cm3": 9.856, "structure_before_relaxing": {"cell_angstrom": [[6.1801, 3.5681, 3.8144], [-6.1801, 3.5681, 3.8144], [0.0, -7.1362, 3.8144]], "symbols": ["Au", "In", "In", "Au", "In", "In", "Au", "In", "In", "Au", "Sn", "In", "Au", "Sn", "In", "Au", "Sn", "In", "Au", "Sn", "In"], "fractional_positions": [[0.28571, 0.85714, -0.0], [0.25, 0.53571, 0.10714], [0.17857, 0.89286, 0.32143], [0.14286, 0.57143, 0.42857], [0.10714, 0.25, 0.53571], [0.03571, 0.60714, 0.75], [0.57143, 0.42857, 0.14286], [0.53571, 0.10714, 0.25], [0.46429, 0.46429, 0.46429], [0.85714, -0.0, 0.28571], [0.82143, 0.67857, 0.39286], [0.75, 0.03571, 0.60714], [0.71429, 0.71429, 0.71429], [0.67857, 0.39286, 0.82143], [0.60714, 0.75, 0.03571], [-0.0, 0.28571, 0.85714], [0.96429, 0.96429, 0.96429], [0.89286, 0.32143, 0.17857], [0.42857, 0.14286, 0.57143], [0.39286, 0.82143, 0.67857], [0.32143, 0.17857, 0.89286]]}, "structure_after_relaxing": {"cell_angstrom": [[6.1881, 3.5727, 3.8128], [-6.1881, 3.5727, 3.8128], [-0.0, -7.1454, 3.8128]], "symbols": ["Au", "In", "In", "Au", "In", "In", "Au", "In", "In", "Au", "Sn", "In", "Au", "Sn", "In", "Au", "Sn", "In", "Au", "Sn", "In"], "fractional_positions": [[0.28406, 0.85886, -0.00153], [0.24867, 0.53752, 0.10816], [0.18291, 0.89502, 0.32087], [0.14395, 0.57206, 0.43035], [0.10816, 0.24867, 0.53752], [0.03634, 0.60227, 0.75077], [0.57206, 0.43035, 0.14395], [0.53752, 0.10816, 0.24867], [0.46002, 0.46002, 0.46002], [0.85886, -0.00153, 0.28406], [0.82306, 0.67871, 0.39387], [0.75077, 0.03634, 0.60227], [0.71213, 0.71213, 0.71213], [0.67871, 0.39387, 0.82306], [0.60227, 0.75077, 0.03634], [-0.00153, 0.28406, 0.85886], [0.96192, 0.96192, 0.96192], [0.89502, 0.32087, 0.18291], [0.43035, 0.14395, 0.57206], [0.39387, 0.82306, 0.67871], [0.32087, 0.18291, 0.89502]]}, "additives_sites": "One ordered arrangement, the lowest that the learned potential PET-MAD found on relaxing candidates. It also gave the starting volume.", "unused_percentage": "Where the design's additive is \"none\", nothing is added, and the percentage beside it has no effect.", "run_times": ["search of arrangements with the learned potential PET-MAD (21 atoms): 48 s on 16 vCPUs (AMD EPYC).", "r²SCAN relaxation of the cell, 2 runs (21 atoms): 148 to 266 s each on 16 vCPUs (Intel Xeon).", "r²SCAN bands in the DFT code (21 atoms): 88 s on 16 vCPUs (Intel Xeon)."]}